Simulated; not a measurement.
{"formula": "Ag3In2(AsO4)3", "space_group": "C2/c", "property": "band gap under pressure", "method": {"name": "r²SCAN, from cells of slightly less and more volume with the shape and atoms relaxed, at 0 K", "program": "dft", "known_error": "In our tests of r²SCAN on nine mostly stiff crystals without moments, the gap's dE/d ln V was on average 1.0 eV from the measured one and its dE/dP 7 meV per GPa, though a soft crystal's error per GPa can be many times that."}, "notes": ["The remaining notes are on the crystal's structure and ground state.", "r²SCAN puts Cu's and Ag's filled d levels too high, so such a compound's gap is typically 0.8 to 1.5 eV too narrow, and can close."], "caution": "Some of these results are doubtful; see the notes after them.", "structure": {"cell": {"a": 12.744, "b": 13.295, "c": 6.879, "beta": 113.31}, "sites": [["Ag", "4a", 0, 0, 0], ["Ag", "4e", 0, 0.2197, 0.25], ["Ag", "4e", 0, 0.481, 0.25], ["In", "8f", 0.2219, 0.3437, 0.1425], ["As", "4e", 0, 0.7748, 0.25], ["As", "8f", 0.2398, 0.397, 0.6342], ["O", "8f", 0.0483, 0.2997, 0.9674], ["O", "8f", 0.0986, 0.1457, 0.727], ["O", "8f", 0.1262, 0.0743, 0.3237], ["O", "8f", 0.1605, 0.4969, 0.1187], ["O", "8f", 0.1712, 0.335, 0.4029], ["O", "8f", 0.2343, 0.3224, 0.833]], "relaxed_in": "r²SCAN", "starting_structure": "a guess, made by putting other elements into another crystal's structure, and relaxing or resizing it with learned potentials"}, "values": {"gap_slope_with_pressure_meV_per_GPa": null, "gap_slope_with_log_volume_eV": null, "least_direct_gap_slope_with_log_volume_eV": null, "hydrostatic_bulk_modulus_GPa": null}, "ground_state": {"method": "r²SCAN", "program": "dft", "energy_above_hull_meV_per_atom": 0, "band_gap_eV": 0.67, "magnetic_order": "none"}, "notes_on_the_results": {"notes": ["Under pressure the structure rearranges, with atoms moving by up to 0.13 Å, so the numbers that follow may be far off, and don't count as results. With 2% less and more volume (steps of 0.02 in ln V), and the shape and atoms relaxed, the pressure changes by +1.82 and −1.66 GPa, which is a bulk modulus of 86.9 GPa. Each 1% of volume changes a by 0.45%, b by 0.42% and c by 0.28%, and the angles too. The r²SCAN gap changes by +52 meV when squeezed and by −46 meV when stretched, so dE/d ln V is −2.45 eV and dE/dP is 28.1 meV per GPa. The least direct gap changes by +56 meV when squeezed and by −48 meV when stretched, so its dE/d ln V is −2.60 eV and its dE/dP is 29.9 meV per GPa."]}, "run_times": {"this_property": ["r²SCAN relaxation in a fixed cell, 7 runs (40 atoms, 90 k-points): from 55 s (1 step) to 2.6 min (6 steps) on 16 vCPUs (Intel Xeon), summing to 13 min.", "r²SCAN single point with band energies, 3 runs (40 atoms, bands at 42 k-points): from 28 s (48 k-points) to 38 s (45 k-points) on 16 vCPUs (Intel Xeon), summing to 1.7 min.", "Together these used 3.9 vCPU-hours."]}}